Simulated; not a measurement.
{"material": "amorphous SiO₂/largely crystalline HfO₂ with an oxide layer of 75% Mg and 25% Zr", "family": "dipole layers between amorphous silica and largely crystalline hafnia", "design": {"dopant": "Zr", "codopant": "Mg", "share": 75}, "added_cations_1e14_per_cm2": {"Mg": 5.44, "Zr": 1.81}, "method": "Learned potentials made this structure. NEP89 quenched the two films, and PET-MAD relaxed them, and then, with every mass set to 25 u, melted the middle of the stack at 5000 K, held it at 3200 K for 4.5 ps, cooled it to 1400 K in 9 ps and then to 100 K, and relaxed it. r²SCAN at 500 eV (PAW, Γ point, dipole correction) then relaxed it for up to 12 steps, towards 0.12 eV/Å. Atoms tagged 0 stayed where the potentials put them, and those tagged 2 moved as one body. The undoped stacks' and crystalline oxides' values were calculated beforehand in the DFT code, with the same PAW files. A threshold shift is the vacuum step of a blank, which is the same stack with a layer of HfO₂, less this stack's.", "check_against_measurements": "This method missed its check: for six elements, differences between mean shifts were 0.32 V off, where 0.25 was allowed and predicting no change gives 0.44. That supports a large change's direction, and not its size. The other quantities are unchecked. No measured shift was compared for Zr.", "limits": "There is no silicon channel, gate metal or fixed charge, and the layer was put at the interface by hand. The potentials have no explicit long-range electrostatics. PET-MAD's energies favour large dipoles more than r²SCAN's do, so it probably exaggerates differences between layers. The slab's free faces can set its gap. The melt's height is fixed by an assumed volume for each oxide, which the added thickness mostly repeats.", "note": "This is one small glass. Its step scatters from glass to glass by 0.6 to 1.2 V, depending on the layer, so only the mean of many is a prediction. A state's shares are as the DFT code divides it among the atoms, and another division would give other shares.", "zero_of_the_shifts": "The blank only adds HfO₂ to HfO₂, which should shift nothing, yet its vacuum step lies 0.26 ± 0.05 V from that of the stack with no layer, for an unknown cause. So the zero of these shifts is unsure by about that much, and those from the blank were mostly more negative than the measured ones. This layer's mean shift is negative from the blank and positive from the stack with no layer, so the calculation doesn't show which way it moves a threshold.", "threshold_shift_of_all_cells_V": {"mean": -0.155, "standard_error": 0.074, "cells": 128, "mean_from_the_stack_with_no_layer": 0.11}, "r2SCAN": {"vacuum_step_hafnia_less_silica_eV": -2.02, "slab_gap_eV": 3.52, "highest_filled_state_shares": {"Si": 0.04, "O": 0.94, "Hf": 0.0, "Mg": 0.02, "Zr": 0.0}, "lowest_empty_state_shares": {"Si": 0.0, "O": 0.39, "Hf": 0.61, "Mg": 0.0, "Zr": 0.0}, "threshold_shift_V": 0.647, "largest_force_left_eV_per_angstrom": 0.092, "dopants": {"Mg": {"effective_coordination_number": 4.44, "oxygen_bond_angstrom": 2.023, "share_of_its_oxygens_on_Si": 0.52, "share_of_its_oxygens_on_Hf": 0.61}, "Zr": {"effective_coordination_number": 5.02, "oxygen_bond_angstrom": 2.055, "share_of_its_oxygens_on_Si": 0.6, "share_of_its_oxygens_on_Hf": 0.3}}, "Si_O_Si_bridges": 39, "oxygens_on_one_Si": 18, "O_O_bonds": 0}, "structure_from_the_learned_potentials": {"cell_angstrom": [10.5, 10.5, 28.0], "elements": "Si Si Si O Si O Si O O O O Si Si Si Si O O Si O Si Si O O Si O Si O O Si O O Si O Si O Si Si O Si Si Si O O O O O O O O Si O O O O Si O O O O O O O O O O O O O O O O O O Hf Hf O O O O O O O O O Hf O O O O O O O O Hf O O O Hf O Hf O O Hf O Hf Hf Hf O O O Hf O O Hf Hf O O Hf O O Hf Hf O O O Hf Hf O O Hf Hf O Hf O O O O Hf Hf O O Hf O O Mg O Zr Mg Mg O O Mg O O Zr O O Mg O Mg O O", "tags": "101111000111011101011101101001101000010001110000010101001001000001010111211112112111222122212111221211221122222222112222112121111211212112121221111111111111111111", "positions_angstrom": [[1.853, 7.261, 14.942], [4.583, 10.281, 6.03], [4.309, 7.18, 10.299], [1.06, 9.241, 12.45], [10.008, 8.95, 12.013], [8.38, 3.732, 9.984], [7.96, 3.932, 8.416], [3.571, 0.845, 5.272], [2.392, 4.998, 7.534], [3.715, 2.3, 13.998], [5.722, 7.032, 9.498], [5.693, 5.284, 12.019], [2.43, 1.911, 5.789], [3.355, 1.569, 12.582], [5.258, 2.774, 10.369], [2.917, 0.737, 9.689], [4.439, 0.126, 7.633], [0.186, 5.102, 13.902], [9.932, 1.533, 7.289], [8.754, 6.193, 11.862], [8.253, 2.258, 10.685], [3.739, 8.588, 10.753], [4.771, 2.489, 8.811], [5.453, 10.498, 15.132], [5.534, 4.358, 10.674], [3.667, 1.329, 8.435], [3.202, 6.282, 9.576], [2.744, 3.464, 5.361], [8.448, 7.494, 6.587], [9.108, 10.138, 12.639], [9.853, 5.048, 15.307], [3.612, 7.319, 6.317], [3.056, 8.008, 14.143], [7.721, 10.218, 5.849], [0.664, 5.128, 5.669], [2.115, 6.365, 8.366], [6.062, 6.389, 8.056], [6.638, 1.969, 10.796], [2.249, 4.91, 5.91], [8.604, 1.15, 8.142], [9.87, 1.815, 5.685], [4.143, 2.347, 11.443], [10.141, 8.723, 10.345], [8.905, 6.429, 10.242], [9.361, 3.34, 5.348], [0.924, 1.578, 5.22], [7.606, 2.42, 7.957], [9.434, 7.773, 7.865], [8.337, 8.736, 5.547], [9.896, 7.408, 9.382], [4.711, 6.505, 7.196], [5.835, 1.45, 15.786], [7.852, 10.403, 7.461], [4.002, 3.704, 16.6], [9.651, 4.77, 6.091], [9.295, 4.494, 7.664], [0.731, 6.539, 9.145], [6.132, 10.405, 5.504], [3.072, 6.178, 5.261], [7.226, 5.791, 12.179], [4.128, 8.732, 5.731], [7.008, 7.414, 7.281], [8.808, 6.131, 5.757], [6.715, 4.896, 8.045], [2.352, 7.602, 7.327], [9.24, 7.596, 12.522], [8.712, 0.802, 5.105], [1.745, 1.357, 12.517], [2.51, 1.845, 7.416], [8.893, 1.08, 9.728], [4.784, 6.653, 11.809], [9.69, 5.063, 12.595], [8.621, 1.634, 22.821], [3.178, 6.793, 18.728], [8.487, 10.427, 18.853], [1.092, 3.768, 13.942], [4.713, 10.278, 17.636], [8.591, 3.385, 20.867], [1.896, 5.209, 18.659], [9.266, 3.347, 17.143], [0.936, 8.62, 22.895], [4.424, 8.496, 19.297], [6.635, 4.681, 15.705], [9.77, 5.124, 19.104], [4.745, 5.122, 21.351], [8.624, 8.626, 22.831], [8.588, 10.373, 20.875], [4.522, 6.864, 17.25], [5.865, 3.376, 21.055], [3.375, 1.627, 22.833], [8.594, 6.884, 20.865], [6.171, 0.038, 13.647], [0.621, 6.879, 21.065], [0.28, 5.086, 17.292], [3.889, 1.744, 19.01], [7.292, 5.221, 19.037], [3.377, 8.617, 22.821], [7.335, 6.875, 22.447], [1.417, 3.182, 17.128], [10.001, 5.13, 21.352], [1.865, 6.321, 16.276], [7.102, 6.904, 17.236], [7.33, 3.38, 22.447], [3.342, 6.856, 20.873], [8.456, 6.907, 18.74], [3.144, 10.252, 18.765], [10.001, 8.625, 21.364], [3.336, 10.379, 20.876], [3.336, 3.367, 20.867], [3.375, 5.113, 22.827], [10.002, 1.628, 21.359], [0.934, 1.628, 22.889], [0.932, 5.128, 22.885], [7.332, 10.377, 22.455], [5.769, 8.484, 17.555], [9.956, 7.011, 17.327], [0.613, 3.378, 21.068], [2.086, 10.374, 22.464], [6.186, 8.623, 22.879], [0.614, 10.375, 21.081], [8.102, 3.263, 18.829], [5.92, 5.236, 17.48], [6.18, 5.126, 22.876], [1.279, 1.165, 15.19], [8.622, 5.134, 22.818], [0.396, 8.85, 17.411], [3.137, 3.558, 18.431], [7.139, 2.859, 13.882], [3.852, 10.268, 15.153], [2.084, 6.87, 22.458], [2.134, 10.095, 14.176], [9.83, 8.713, 19.237], [4.744, 1.627, 21.357], [7.275, 8.775, 18.869], [6.182, 1.633, 22.88], [7.149, 1.327, 18.9], [4.436, 5.046, 19.128], [4.753, 8.621, 21.354], [0.024, 1.589, 16.779], [5.86, 10.377, 21.07], [9.739, 1.635, 19.132], [2.085, 3.374, 22.456], [5.867, 6.872, 21.056], [1.442, 0.266, 17.751], [2.366, 2.973, 15.28], [6.338, 3.315, 17.884], [7.946, 1.027, 13.584], [4.277, 8.499, 12.685], [2.356, 9.982, 10.943], [9.46, 10.306, 17.039], [2.029, 8.422, 18.487], [5.566, 1.557, 17.74], [8.992, 2.183, 12.109], [6.278, 9.29, 15.84], [5.441, 3.34, 14.779], [3.606, 10.415, 12.608], [1.072, 8.691, 15.435], [0.19, 2.152, 13.306], [5.054, 4.625, 13.307], [8.367, 3.715, 15.309], [9.31, 1.79, 14.942], [1.051, 6.454, 13.794]]}, "structure_after_r2SCAN": {"cell_angstrom": [10.5, 10.5, 28.0], "elements": "Si Si Si O Si O Si O O O O Si Si Si Si O O Si O Si Si O O Si O Si O O Si O O Si O Si O Si Si O Si Si Si O O O O O O O O Si O O O O Si O O O O O O O O O O O O O O O O O O Hf Hf O O O O O O O O O Hf O O O O O O O O Hf O O O Hf O Hf O O Hf O Hf Hf Hf O O O Hf O O Hf Hf O O Hf O O Hf Hf O O O Hf Hf O O Hf Hf O Hf O O O O Hf Hf O O Hf O O Mg O Zr Mg Mg O O Mg O O Zr O O Mg O Mg O O", "tags": "101111000111011101011101101001101000010001110000010101001001000001010111211112112111222122212111221211221122222222112222112121111211212112121221111111111111111111", "positions_angstrom": [[1.79, 7.165, 14.895], [4.583, 10.281, 6.03], [4.314, 7.172, 10.29], [1.0, 9.132, 12.38], [9.947, 8.876, 11.955], [8.35, 3.721, 9.991], [7.96, 3.932, 8.416], [3.571, 0.845, 5.272], [2.392, 4.998, 7.534], [3.498, 2.171, 13.889], [5.729, 7.02, 9.501], [5.654, 5.268, 12.005], [2.43, 1.911, 5.789], [3.185, 1.504, 12.419], [5.239, 2.756, 10.362], [2.928, 0.732, 9.691], [4.439, 0.126, 7.633], [0.094, 4.929, 13.814], [9.932, 1.533, 7.289], [8.714, 6.13, 11.804], [8.216, 2.239, 10.661], [3.756, 8.589, 10.711], [4.771, 2.489, 8.811], [5.331, 10.304, 14.985], [5.52, 4.336, 10.669], [3.667, 1.329, 8.435], [3.2, 6.274, 9.577], [2.744, 3.464, 5.361], [8.448, 7.494, 6.587], [9.057, 10.073, 12.57], [9.691, 4.843, 15.175], [3.612, 7.319, 6.317], [2.994, 7.897, 14.09], [7.721, 10.218, 5.849], [0.664, 5.128, 5.669], [2.115, 6.365, 8.366], [6.062, 6.389, 8.056], [6.607, 1.922, 10.766], [2.249, 4.91, 5.91], [8.604, 1.15, 8.142], [9.87, 1.815, 5.685], [4.135, 2.328, 11.444], [10.081, 8.69, 10.303], [8.856, 6.385, 10.19], [9.361, 3.34, 5.348], [0.924, 1.578, 5.22], [7.606, 2.42, 7.957], [9.434, 7.773, 7.865], [8.337, 8.736, 5.547], [9.871, 7.363, 9.36], [4.711, 6.505, 7.196], [5.752, 1.257, 15.604], [7.852, 10.403, 7.461], [3.735, 3.493, 16.436], [9.651, 4.77, 6.091], [9.295, 4.494, 7.664], [0.729, 6.526, 9.149], [6.132, 10.405, 5.504], [3.072, 6.178, 5.261], [7.195, 5.742, 12.186], [4.128, 8.732, 5.731], [7.008, 7.414, 7.281], [8.808, 6.131, 5.757], [6.715, 4.896, 8.045], [2.352, 7.602, 7.327], [9.208, 7.521, 12.485], [8.712, 0.802, 5.105], [1.595, 1.313, 12.258], [2.51, 1.845, 7.416], [8.888, 1.071, 9.724], [4.781, 6.654, 11.8], [9.661, 4.986, 12.477], [8.251, 1.395, 22.614], [2.821, 6.57, 18.408], [8.199, 10.169, 18.632], [0.941, 3.57, 13.849], [4.425, 10.05, 17.444], [8.22, 3.146, 20.659], [1.579, 4.942, 18.507], [8.986, 3.135, 16.997], [0.566, 8.381, 22.687], [4.098, 8.244, 19.069], [6.46, 4.356, 15.651], [9.441, 4.883, 18.947], [4.375, 4.883, 21.144], [8.254, 8.388, 22.623], [8.218, 10.135, 20.667], [4.27, 6.64, 17.023], [5.495, 3.137, 20.847], [3.005, 1.388, 22.626], [8.223, 6.646, 20.658], [6.008, -0.263, 13.476], [0.25, 6.64, 20.858], [-0.032, 4.813, 17.207], [3.596, 1.495, 18.853], [6.994, 4.996, 18.839], [3.006, 8.379, 22.614], [6.964, 6.637, 22.24], [1.15, 2.935, 16.995], [9.63, 4.892, 21.145], [1.743, 6.375, 16.348], [6.819, 6.682, 17.037], [6.959, 3.141, 22.24], [2.971, 6.617, 20.666], [8.143, 6.692, 18.534], [2.849, 10.016, 18.573], [9.631, 8.386, 21.157], [2.965, 10.14, 20.669], [2.966, 3.128, 20.66], [3.004, 4.874, 22.62], [9.631, 1.389, 21.152], [0.564, 1.39, 22.682], [0.561, 4.889, 22.678], [6.962, 10.139, 22.248], [5.481, 8.255, 17.382], [9.678, 6.75, 17.155], [0.243, 3.139, 20.861], [1.715, 10.135, 22.257], [5.815, 8.384, 22.671], [0.244, 10.136, 20.874], [7.754, 3.013, 18.638], [5.621, 5.012, 17.323], [5.81, 4.888, 22.669], [1.033, 0.992, 14.994], [8.251, 4.896, 22.61], [0.137, 8.573, 17.224], [2.87, 3.324, 18.283], [6.906, 2.684, 13.662], [3.726, 10.168, 15.014], [1.714, 6.631, 22.25], [2.009, 9.965, 14.06], [9.505, 8.469, 19.03], [4.374, 1.388, 21.15], [6.964, 8.536, 18.704], [5.812, 1.394, 22.673], [6.864, 1.066, 18.638], [4.096, 4.865, 18.932], [4.382, 8.383, 21.147], [-0.241, 1.349, 16.624], [5.49, 10.138, 20.863], [9.43, 1.38, 18.936], [1.715, 3.135, 22.248], [5.496, 6.633, 20.849], [1.18, 0.034, 17.537], [2.154, 2.766, 15.184], [5.915, 3.091, 17.86], [7.749, 0.874, 13.443], [4.331, 8.553, 12.665], [2.293, 9.904, 10.841], [9.223, 10.043, 16.848], [1.68, 8.234, 18.439], [5.262, 1.32, 17.547], [8.891, 2.115, 12.102], [6.112, 9.098, 15.727], [5.228, 3.159, 14.595], [3.46, 10.368, 12.509], [0.91, 8.561, 15.275], [0.058, 1.934, 13.205], [4.964, 4.61, 13.274], [8.178, 3.516, 15.123], [9.052, 1.596, 14.84], [1.04, 6.23, 13.824]]}, "run_times": ["melt and quench of 2 cells with the learned potential PET-MAD, 64 runs (162 atoms): 2,016 to 4,498 s each on 4 vCPUs (AMD EPYC, Intel Xeon).", "r²SCAN relaxation, 128 runs (162 atoms): 100 to 1,011 s each on 16 vCPUs (AMD EPYC, Intel Xeon).", "HSE06 single point, 4 runs (162 atoms): 415 to 846 s each on 16 vCPUs (AMD EPYC, Intel Xeon)."]}